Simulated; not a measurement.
{"formula": "Ag2CdSnSe2S2", "space_group": "Fmm2", "property": "point defect", "of": {"defect": "Sn vacancy"}, "method": {"name": "HSE06 supercell at one k-point, with the atoms held where r²SCAN+rVV10 left them after a search in PBEsol, and corrected for its size", "program": "VASP 6.6.1, with our DFT code for the band gap and the permittivities, and pydefect 0.10.1 for the correction"}, "notes": ["VASP then ran HSE06 on six of the defect's structures and on the perfect cell, with the atoms held. Those are the states that were stable in r²SCAN or might become so, and the hybrid hasn't tested any other charge. The valence-band top is the perfect cell's highest level, moved by r²SCAN's step from its k-point to the true top, and the gap of 0.9 eV is HSE06's by our DFT code. These values leave out spin–orbit coupling, which hardly changes the ground state's gap.", "The remaining notes are on the crystal's structure and ground state.", "r²SCAN+rVV10 puts Cu's and Ag's filled d levels too high, so such a compound's gap is typically 0.6 to 1.1 eV too narrow, and can close."], "caution": "Some of these results are doubtful; see the notes after them.", "structure": {"cell": {"a": 8.147, "b": 8.372, "c": 12.096}, "sites": [["Ag", "8b", 0.25, 0.25, 0], ["Cd", "4a", 0, 0, 0.2307], ["Sn", "4a", 0, 0, 0.7364], ["Se", "8c", 0, 0.2445, 0.8604], ["S", "8d", 0.2376, 0, 0.6143]], "relaxed_in": "r²SCAN+rVV10", "starting_structure": "a calculated one from the Open Quantum Materials Database"}, "values": {"host_band_gap_eV": 0.91, "stable_charges": [2, 1, 0], "transition_levels": [{"charges": "+2/+1", "above_valence_band_eV": 0.44, "below_conduction_band_eV": 0.47}, {"charges": "+1/0", "above_valence_band_eV": 0.76, "below_conduction_band_eV": 0.15}]}, "ground_state": {"method": "r²SCAN+rVV10", "program": "our DFT code", "energy_above_hull_meV_per_atom": 24, "magnetic_order": "none"}, "notes_on_the_results": {"notes": ["Charges from +2 to −4 were calculated, in a supercell of 48 atoms whose images lie 11.1 Å apart. There, at one mean-value k-point, away from Γ, VASP relaxed 49 defect structures with PBEsol, and then, with r²SCAN+rVV10, the best at each charge that the defect held. A relaxation stops, often at its first step in the second functional, once it is predicted to gain under 4 meV more in the first or 8 meV in the second, and that gain is counted. One that runs out of steps may have up to 50 meV left. The size correction (after Kumagai and Oba) uses a static permittivity of 9.5 to 10.8 by axis, from our DFT code's perturbation theory with r²SCAN. That functional gives this crystal a direct gap of only 0.35 eV, so the permittivity is a rough one, from a coarse k-mesh that avoids the points of high symmetry.", "As the Fermi level rises through the gap, the defect's charge goes from +2 to +1, then 0. (+2/+1) lies 0.44 eV above the valence-band top and 0.47 eV below the conduction-band bottom. (+1/0) lies 0.76 eV above the valence-band top and 0.15 eV below the conduction-band bottom. No negative state was found to be stable in the gap.", "Counting from the valence-band top, the study from r²SCAN+rVV10's energies, in the same gap, has (+2/+1) at 0.32 eV; (+1/0) at 0.63 eV.", "At a charge of 0, one Se atom nearby moves 2.1 Å, into the empty site, and then has 1 S at 2.27 Å, 1 Se at 2.40 Å and 1 Ag at 2.61 Å. At a charge of +1, with one unpaired electron and 70% of the atoms' spin on two Se and one S, one Se atom nearby moves 2.8 Å, into the empty site, and then has 2 S at 2.32 to 2.44 Å and 1 Se at 2.50 Å. At a charge of +2, one Se atom nearby moves 2.5 Å, into the empty site, and then has 2 S at 2.26 Å and 1 Se at 2.41 Å.", "At a charge of +2 and 0 at least one starting structure didn't settle, or rearranged the whole cell, and is left out. At a charge of −2 or above, the vacancy's holes can bond the anions around it in many ways. So further starting structures brought those anions together, or moved one towards the empty site. The most promising new structures, if any, were also relaxed in r²SCAN+rVV10, and count where it finds them clearly lower. A still lower one isn't ruled out.", "At a charge of 0, +1 and +2 it has in effect become Se on Sn's site beside a vacancy of Se. No barrier to that change was calculated, so a plain vacancy may persist, with other levels. Only the nearest neighbours are listed, so longer bonds may be left out."], "on_the_method": {"known_error": "This sort of defect wasn't checked systematically, but donors' levels deeper than 0.1 eV were 0.3 eV from measured ones on average, and anion vacancies' 0.5 eV."}}, "run_times": {"this_property": ["Our DFT code, r²SCAN single point, 2 runs (8 atoms): 11 s (45 k-points) and 28 s (180 k-points) on 4 vCPUs (AMD EPYC).", "Our DFT code, r²SCAN single point with band energies, 3 runs (8 atoms, 128 k-points): from 12 s (bands at 4 k-points) to 45 s (bands at 110 k-points) on 4 vCPUs (AMD EPYC), summing to 77 s.", "Our DFT code, HSE06 single point with band energies (8 atoms, 75 k-points, bands at 1 k-point): 93 s on 16 vCPUs (AMD EPYC).", "Our DFT code, HSE06 single point (8 atoms, 75 k-points): 62 s on 16 vCPUs (AMD EPYC).", "Our DFT code, r²SCAN single point with band energies (8 atoms, 5×5×5 k-mesh, bands at 4 k-points): 15 s on 4 vCPUs (AMD EPYC).", "Our DFT code, r²SCAN DFPT permittivity and Born charges with their ground state (8 atoms, 45 k-points): 8.3 min on 4 vCPUs (AMD EPYC).", "Our DFT code, r²SCAN DFPT Γ-point phonons with their ground state (8 atoms, 45 k-points): 12 min on 16 vCPUs (AMD EPYC).", "pydefect, finite-size charge corrections, 60 runs: 1 to 5 s each on 4 vCPUs, summing to 2.2 min.", "Its runs, timed or not, include those on the perfect crystal, and the semilocal search for the defect's structures."]}}